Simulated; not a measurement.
{"material": "I-43d Y₂C₃(100) on Fm-3m Al(100)", "family": "joints between two conductors", "design": {"substrate": "Al", "film": "Y2C3", "fit": 1}, "method": "One abrupt interface between two stoichiometric slabs in vacuum, at 0 K, with the film strained to the substrate. Indices are on the axes of each space group's standard setting. Each crystal was relaxed beforehand in r²SCAN+rVV10 in VASP. The learned potential PET-MAD ranked its faces and endings, and with D3 chose the arrangement, and but for magnetic metals and some other magnets set the film's thinning and inner displacements and each slab's far face, which DFT holds as they are. r²SCAN+rVV10 in our DFT code (PAW, 480 eV, dipole correction) relaxed up to 6 Å on each side of the interface, and the same atoms of each slab alone, for up to three pairs of endings. The values are those of the pair with the highest work of separation less the cost of its two cuts, which is the potential's less what the bare slabs gain in DFT.", "check_against_measurements": {"summary": "The works were compared with published values for 30 pairs. The 6 pairs of solid elements, whose values rest on estimated surface energies, were 0.27 J/m² off (root mean square), but the 24 of a metal on a carbide, nitride or boride, mostly measured as liquid drops and then raised by 28% (the median by which the solid metals' calculated surface energies exceed their liquids' measured surface tensions), were 1.3 J/m² too high on average, and their differences hardly beat predicting none (1.15 against 1.26 J/m²). The work functions of 41 faces, nearly all of elements, were 0.31 eV off, and 0.11 eV too low on average. Works between other compounds, and the distance, are unchecked. About a fifth of the library was added after this comparison: most of its magnets, ordered alloys and semimetals, every crystal of over 24 atoms, and those with Pr, Nd or a noble gas.", "properties": {"work of separation": {"bar": "missed, with an error in a change of 1.18 J/m², against a bar of 0.45 and 1.44 for predicting no change", "least_change_taken_as_resolved": "1.45 J/m²"}, "contact potential": {"bar": "missed, with an error in a change of 0.41 eV, against a bar of 0.30 and 0.82 for predicting no change", "least_change_taken_as_resolved": "0.45 eV"}}}, "warnings": ["Nothing tests how far the two crystals would react in time, or whether this interface could be grown. Other faces, endings or oxygen contents can give very different values."], "caution": "Some of these results are doubtful; see the notes after them.", "substrate": {"formula": "Al", "space_group": "Fm-3m", "lattice_lengths_A": [3.978, 3.978, 3.978], "face": "(100)", "cells_in_the_ending": 1, "outer_planes_before_relaxing": "Al, Al at 2.0 Å", "bare_work_function_eV": 4.3}, "film": {"formula": "Y2C3", "space_group": "I-43d", "lattice_lengths_A": [8.221, 8.221, 8.221], "face": "(100)", "cells_in_the_ending": 1, "outer_planes_before_relaxing": "Y₂C, Y₂C at 1.3 Å, C₄ at 1.7 Å, Y₂C at 2.1 Å", "on_the_relaxed_bare_face": "each element's outermost atom lies at a depth of 0.0 Å for C and 0.2 Å for Y", "note": "The lattice lengths are the unstrained crystal's, and the bare levels the strained film's.", "bare_work_function_eV": 3.03}, "fit": "2 cells of Y₂C₃(100) on 17 of Al(100), with [01-1] along [03-5], in 134.5 Å² and 222 atoms; the film is strained by −0.2% and −0.2% in the plane and +0.6% along its normal", "values": {"work_of_separation_J_per_m2": 1.78, "shortest_distance_across_A": 2.03, "contact_potential_eV": -1.26}, "standard_errors": {}, "definitions": {"work_of_separation_J_per_m2": "The energy to part the interface into two relaxed slabs, with the film still strained.", "shortest_distance_across_A": "The shortest distance between an atom of the substrate and one of the film.", "contact_potential_eV": "The film's work function less the substrate's, on the bare faces that join."}, "search": ["the learned potential PET-MAD, with D3's dispersion, relaxed 48 placings of 3 pairs of endings, and has a work of separation of 1.95 J/m² for this one", "Y₂C₃ ends, before relaxing and in one cell of its face, in Y₂C, Y₂C at 1.3 Å, C₄ at 1.7 Å, Y₂C at 2.1 Å"], "other_endings": ["in the same DFT with Y₂C₃ ending in C₂, Y₂C at 0.4 Å, Y₂C at 1.7 Å, C₄ at 2.1 Å, which ranks 0.36 J/m² behind: contact potential −1.05 eV and work of separation 1.43 J/m², with a bare work function of 3.24 eV for Y₂C₃ and C–Al nearest across (its joined cell's furthest atom, of Al, moved 0.59 Å)", "in the same DFT with Y₂C₃ ending in C₄, Y₂C at 0.4 Å, Y₂C at 1.7 Å, C₄ at 2.1 Å, which ranks 0.60 J/m² behind: contact potential −0.57 eV and work of separation 1.20 J/m², with a bare work function of 3.72 eV for Y₂C₃ and C–Al nearest across (its joined cell's furthest atom, of Al, moved 0.88 Å)"], "bonding": "shortest distance across 2.03 Å (C–Al, the film's atom first); contacts within 1.17 times their covalent radii and 0.7 Å of both atoms' shortest: C–Al 5.9 per nm² at 2.03–2.20 Å, Y–Al 16.4 per nm² at 2.85–3.58 Å", "structure": {"cell_A": [[2.813, 11.251, 0.0], [-11.251, 2.813, 0.0], [0.0, 0.0, 38.4]], "symbols": "Al Al Al Al Al Al Al Al Al Al Al Al Al Al Al Al Al Al Al Al Al Al Al Al Al Al Al Al Al Al Al Al Al Al Al Al Al Al Al Al Al Al Al Al Al Al Al Al Al Al Al Al Al Al Al Al Al Al Al Al Al Al Al Al Al Al Al Al Al Al Al Al Al Al Al Al Al Al Al Al Al Al Al Al Al Al Al Al Al Al Al Al Al Al Al Al Al Al Al Al Al Al C C C C C Y Y Y Y C C C C C C Y Y Y Y C C C C C C Y Y Y Y C C C C C C Y Y Y Y C C C C C C Y Y Y Y C C C C C C Y Y Y Y C C C C C C Y Y Y Y C C C C C C Y Y Y Y C C C C C C Y Y Y Y C C C C C C Y Y Y Y C C C C C C Y Y Y Y C C C C C C Y Y Y Y C", "substrate_atoms": 102, "positions_from_the_learned_potential_A": [[-7.03, 4.22, 7.27], [-8.44, 2.81, 9.3], [-7.03, 4.22, 11.32], [-8.43, 2.86, 13.28], [-7.1, 4.16, 15.24], [-8.38, 4.29, 17.56], [-7.03, 7.03, 7.27], [-8.44, 5.62, 9.3], [-7.03, 7.03, 11.32], [-8.49, 5.64, 13.33], [-7.0, 6.95, 15.27], [-8.03, 7.02, 17.79], [-7.03, 9.84, 7.27], [-8.44, 8.44, 9.3], [-7.03, 9.84, 11.32], [-8.46, 8.44, 13.32], [-7.01, 9.65, 15.3], [-7.3, 9.62, 18.45], [-7.03, 12.65, 7.27], [-8.44, 11.25, 9.3], [-7.03, 12.66, 11.32], [-8.4, 11.33, 13.4], [-6.89, 12.91, 15.28], [-8.27, 11.44, 16.84], [-4.22, 4.22, 7.27], [-5.63, 2.81, 9.3], [-4.22, 4.22, 11.32], [-5.61, 2.77, 13.26], [-4.38, 4.07, 15.3], [-6.01, 2.67, 17.3], [-4.22, 7.03, 7.27], [-5.63, 5.62, 9.3], [-4.22, 7.03, 11.32], [-5.66, 5.59, 13.29], [-4.29, 7.06, 15.1], [-5.49, 7.9, 17.39], [-4.22, 9.84, 7.27], [-5.63, 8.44, 9.3], [-4.22, 9.84, 11.32], [-5.64, 8.45, 13.24], [-4.11, 9.73, 15.29], [-4.49, 10.04, 18.98], [-4.22, 12.65, 7.27], [-5.63, 11.25, 9.3], [-4.22, 12.66, 11.32], [-5.64, 11.23, 13.34], [-4.12, 12.64, 15.17], [-5.54, 11.17, 16.85], [-1.41, 4.22, 7.27], [-2.82, 2.81, 9.3], [-1.41, 4.22, 11.32], [-2.8, 2.81, 13.39], [-1.02, 4.25, 16.2], [-3.18, 2.98, 17.66], [-1.41, 7.03, 7.27], [-2.82, 5.62, 9.3], [-1.41, 7.03, 11.32], [-2.8, 5.55, 13.38], [-1.41, 6.98, 15.4], [-3.22, 5.67, 16.93], [-1.41, 9.84, 7.27], [-2.82, 8.44, 9.3], [-1.41, 9.84, 11.32], [-2.75, 8.39, 13.31], [-1.39, 9.81, 15.3], [-2.82, 8.3, 17.49], [-4.22, 1.4, 7.27], [-2.82, 11.25, 9.3], [-4.22, 1.41, 11.32], [-2.79, 11.21, 13.3], [-4.14, 1.34, 15.4], [-2.61, 11.17, 17.33], [-9.85, 4.22, 7.27], [2.81, 11.25, 9.3], [-9.84, 4.22, 11.32], [-0.02, 0.07, 13.34], [-9.96, 4.32, 15.37], [-11.13, 3.06, 17.55], [-9.85, 7.03, 7.27], [-0.0, 2.81, 9.3], [-9.84, 7.03, 11.32], [-0.08, 2.86, 13.46], [-9.69, 7.08, 15.45], [0.56, 3.11, 18.27], [1.4, 7.03, 7.27], [-0.0, 5.62, 9.3], [1.41, 7.03, 11.32], [-0.04, 5.59, 13.42], [1.38, 7.13, 15.2], [1.21, 6.07, 17.55], [1.4, 9.84, 7.27], [-0.0, 8.44, 9.3], [1.41, 9.84, 11.32], [0.03, 8.47, 13.31], [1.34, 10.09, 15.4], [-0.09, 8.57, 17.31], [-1.41, 1.4, 7.27], [-0.0, 11.25, 9.3], [-1.41, 1.41, 11.32], [0.0, 11.29, 13.35], [-1.47, 1.61, 15.7], [0.1, 11.6, 18.3], [-9.28, 4.16, 30.78], [-8.73, 9.32, 30.78], [-8.1, 4.44, 31.12], [1.34, 6.22, 31.13], [-3.38, 5.33, 30.7], [-1.03, 6.2, 30.56], [-5.73, 4.46, 30.55], [-4.2, 7.75, 29.39], [-6.78, 9.97, 29.39], [-3.35, 5.35, 29.41], [-4.65, 11.37, 28.79], [-6.32, 6.35, 28.78], [-4.25, 10.18, 29.16], [-6.73, 7.54, 29.15], [-6.87, 3.25, 28.64], [-9.53, 8.39, 28.52], [-8.49, 5.11, 28.52], [-5.0, 4.85, 27.31], [-5.99, 12.87, 27.32], [-6.92, 3.26, 27.3], [-8.01, 9.7, 27.17], [-2.98, 8.02, 27.18], [-6.89, 10.41, 26.91], [-4.08, 7.29, 26.9], [-9.02, 6.75, 26.57], [-6.65, 7.69, 26.51], [-4.33, 10.03, 26.52], [1.31, 6.29, 25.27], [-8.06, 4.4, 25.28], [-8.98, 6.76, 25.24], [-5.98, 5.73, 24.75], [-5.0, 11.97, 24.79], [-5.41, 4.54, 24.89], [-5.57, 13.17, 24.88], [-5.48, 8.86, 24.49], [-3.92, 6.94, 24.43], [-7.09, 10.77, 24.49], [0.6, 3.46, 23.2], [-7.37, 7.2, 23.28], [-5.39, 8.74, 23.15], [-9.46, 4.16, 22.55], [-8.57, 9.34, 22.78], [-8.3, 4.76, 22.84], [1.49, 5.95, 22.86], [-3.36, 5.28, 22.34], [-1.02, 6.21, 22.36], [-5.71, 4.41, 22.34], [-4.29, 7.68, 21.2], [-6.7, 10.14, 21.37], [-3.49, 5.29, 20.99], [-4.61, 11.36, 20.8], [-6.4, 6.4, 20.97], [-3.61, 10.37, 20.77], [-7.25, 7.36, 20.68], [-6.89, 3.29, 20.29], [-9.47, 8.38, 20.44], [-8.47, 5.13, 20.4], [-5.18, 5.01, 19.15], [-5.97, 12.83, 19.26], [-7.09, 3.41, 18.9], [-2.25, 8.38, 30.78], [-4.51, 2.29, 30.78], [-1.07, 8.66, 31.12], [-5.69, 2.0, 31.13], [-7.6, 12.36, 30.7], [-5.25, 13.23, 30.56], [1.3, 8.68, 30.55], [0.02, 0.71, 29.39], [-2.56, 2.94, 29.39], [-7.57, 12.39, 29.41], [-0.43, 4.34, 28.79], [0.71, 10.57, 28.78], [-0.03, 3.15, 29.16], [0.3, 11.76, 29.15], [0.17, 7.47, 28.64], [-5.31, 1.36, 28.52], [-1.45, 9.33, 28.52], [2.03, 9.07, 27.31], [-1.77, 5.83, 27.32], [0.11, 7.48, 27.3], [-3.79, 2.67, 27.17], [-10.01, 3.8, 27.18], [-2.67, 3.38, 26.91], [-11.11, 3.07, 26.9], [-1.98, 10.97, 26.57], [-2.44, 0.66, 26.51], [-0.11, 3.0, 26.52], [-5.73, 2.07, 25.27], [-1.03, 8.61, 25.28], [-1.94, 10.98, 25.24], [1.05, 9.95, 24.75], [-0.78, 4.94, 24.79], [1.62, 8.76, 24.89], [-1.35, 6.14, 24.88], [-1.3, 1.82, 24.46], [-10.96, 2.74, 24.43], [-2.84, 3.74, 24.39], [-3.59, 10.5, 23.21], [-0.36, 11.42, 23.24], [-1.32, 1.89, 23.11], [-2.38, 8.32, 22.55], [-4.38, 2.27, 22.41], [-1.31, 9.02, 22.84], [-5.52, 1.7, 22.78], [-7.64, 12.4, 22.46], [-8.1, 2.07, 22.38], [1.28, 8.63, 22.47], [-0.08, 0.65, 21.18], [-2.47, 2.99, 21.13], [-7.49, 12.48, 21.11], [-0.39, 4.33, 21.01], [0.67, 10.51, 21.15], [0.3, 3.33, 20.39], [0.16, 11.49, 20.37], [0.11, 7.43, 20.32], [-5.39, 1.38, 20.21], [-1.46, 9.38, 20.29], [1.88, 9.11, 19.45], [-1.45, 5.67, 19.17], [0.36, 7.29, 18.95]], "relaxed_positions_A": [[-7.03, 4.22, 7.27], [-8.44, 2.81, 9.3], [-7.03, 4.22, 11.32], [-8.43, 2.85, 13.28], [-7.06, 4.15, 15.27], [-8.39, 4.29, 17.59], [-7.03, 7.03, 7.27], [-8.44, 5.62, 9.3], [-7.03, 7.03, 11.32], [-8.48, 5.63, 13.31], [-7.0, 6.92, 15.27], [-8.03, 7.01, 17.86], [-7.03, 9.84, 7.27], [-8.44, 8.44, 9.3], [-7.03, 9.84, 11.32], [-8.46, 8.43, 13.29], [-7.04, 9.65, 15.29], [-7.28, 9.62, 18.54], [-7.03, 12.65, 7.27], [-8.44, 11.25, 9.3], [-7.03, 12.66, 11.32], [-8.42, 11.31, 13.32], [-6.94, 12.85, 15.26], [-8.3, 11.41, 16.88], [-4.22, 4.22, 7.27], [-5.63, 2.81, 9.3], [-4.22, 4.22, 11.32], [-5.62, 2.78, 13.27], [-4.34, 4.08, 15.3], [-5.96, 2.62, 17.33], [-4.22, 7.03, 7.27], [-5.63, 5.62, 9.3], [-4.22, 7.03, 11.32], [-5.64, 5.59, 13.27], [-4.27, 7.02, 15.11], [-5.54, 7.96, 17.35], [-4.22, 9.84, 7.27], [-5.63, 8.44, 9.3], [-4.22, 9.84, 11.32], [-5.65, 8.44, 13.23], [-4.12, 9.72, 15.3], [-4.51, 10.03, 19.07], [-4.22, 12.65, 7.27], [-5.63, 11.25, 9.3], [-4.22, 12.66, 11.32], [-5.66, 11.23, 13.31], [-4.15, 12.62, 15.2], [-5.55, 11.13, 16.9], [-1.41, 4.22, 7.27], [-2.82, 2.81, 9.3], [-1.41, 4.22, 11.32], [-2.8, 2.81, 13.36], [-1.04, 4.23, 16.2], [-3.18, 3.02, 17.76], [-1.41, 7.03, 7.27], [-2.82, 5.62, 9.3], [-1.41, 7.03, 11.32], [-2.79, 5.56, 13.33], [-1.42, 6.97, 15.43], [-3.23, 5.66, 16.96], [-1.41, 9.84, 7.27], [-2.82, 8.44, 9.3], [-1.41, 9.84, 11.32], [-2.76, 8.39, 13.29], [-1.39, 9.82, 15.3], [-2.87, 8.28, 17.61], [-4.22, 1.4, 7.27], [-2.82, 11.25, 9.3], [-4.22, 1.41, 11.32], [-2.81, 11.23, 13.28], [-4.14, 1.34, 15.42], [-2.6, 11.13, 17.39], [-9.85, 4.22, 7.27], [2.81, 11.25, 9.3], [-9.84, 4.22, 11.32], [-0.03, 0.06, 13.32], [-9.91, 4.31, 15.36], [-11.08, 3.2, 17.64], [-9.85, 7.03, 7.27], [-0.0, 2.81, 9.3], [-9.84, 7.03, 11.32], [-0.06, 2.85, 13.43], [-9.7, 7.07, 15.44], [0.52, 3.18, 18.34], [1.4, 7.03, 7.27], [-0.0, 5.62, 9.3], [1.41, 7.03, 11.32], [-0.04, 5.59, 13.4], [1.38, 7.11, 15.21], [1.15, 6.04, 17.56], [1.4, 9.84, 7.27], [-0.0, 8.44, 9.3], [1.41, 9.84, 11.32], [0.03, 8.47, 13.29], [1.35, 10.07, 15.39], [-0.12, 8.57, 17.31], [-1.41, 1.4, 7.27], [-0.0, 11.25, 9.3], [-1.41, 1.41, 11.32], [-0.0, 11.29, 13.32], [-1.43, 1.59, 15.63], [0.11, 11.65, 18.29], [-9.29, 4.2, 30.82], [-8.73, 9.35, 30.83], [-8.11, 4.48, 31.17], [1.34, 6.25, 31.17], [-3.39, 5.36, 30.75], [-1.03, 6.23, 30.61], [-5.74, 4.5, 30.6], [-4.21, 7.78, 29.43], [-6.79, 10.0, 29.43], [-3.36, 5.39, 29.45], [-4.66, 11.41, 28.83], [-6.33, 6.38, 28.82], [-4.26, 10.21, 29.2], [-6.73, 7.57, 29.19], [-6.87, 3.28, 28.69], [-9.53, 8.43, 28.57], [-8.49, 5.14, 28.57], [-5.01, 4.88, 27.35], [-5.99, 12.9, 27.36], [-6.93, 3.3, 27.34], [-8.02, 9.74, 27.22], [-2.98, 8.05, 27.23], [-6.89, 10.44, 26.95], [-4.09, 7.32, 26.95], [-9.02, 6.79, 26.62], [-6.66, 7.72, 26.56], [-4.34, 10.06, 26.57], [1.3, 6.32, 25.31], [-8.07, 4.43, 25.32], [-8.98, 6.8, 25.29], [-5.99, 5.77, 24.79], [-5.01, 12.01, 24.83], [-5.42, 4.57, 24.94], [-5.57, 13.2, 24.93], [-5.5, 8.87, 24.54], [-3.91, 7.0, 24.49], [-7.09, 10.77, 24.54], [0.57, 3.48, 23.25], [-7.36, 7.29, 23.3], [-5.45, 8.86, 23.18], [-9.44, 4.21, 22.79], [-8.59, 9.39, 22.87], [-8.2, 4.7, 22.87], [1.47, 5.97, 22.89], [-3.38, 5.32, 22.38], [-1.05, 6.27, 22.41], [-5.72, 4.45, 22.39], [-4.3, 7.69, 21.25], [-6.7, 10.19, 21.42], [-3.38, 5.37, 21.03], [-4.63, 11.38, 20.81], [-6.37, 6.4, 20.94], [-3.57, 10.44, 20.82], [-7.31, 7.31, 20.74], [-6.95, 3.29, 20.33], [-9.47, 8.39, 20.47], [-8.55, 5.13, 20.47], [-5.31, 5.07, 19.1], [-5.97, 12.82, 19.26], [-7.08, 3.35, 18.93], [-2.26, 8.42, 30.82], [-4.52, 2.32, 30.83], [-1.08, 8.7, 31.17], [-5.69, 2.03, 31.17], [-7.61, 12.39, 30.75], [-5.25, 13.27, 30.61], [1.29, 8.71, 30.6], [0.01, 0.75, 29.43], [-2.57, 2.97, 29.43], [-7.58, 12.42, 29.45], [-0.44, 4.37, 28.83], [0.7, 10.6, 28.82], [-0.04, 3.18, 29.2], [0.3, 11.79, 29.19], [0.16, 7.5, 28.69], [-5.31, 1.4, 28.57], [-1.46, 9.36, 28.57], [2.03, 9.1, 27.35], [-1.77, 5.87, 27.36], [0.1, 7.52, 27.34], [-3.8, 2.71, 27.22], [-10.02, 3.83, 27.23], [-2.67, 3.41, 26.95], [-11.12, 3.1, 26.95], [-1.99, 11.01, 26.62], [-2.44, 0.69, 26.56], [-0.12, 3.03, 26.57], [-5.73, 2.1, 25.31], [-1.04, 8.65, 25.32], [-1.95, 11.01, 25.29], [1.05, 9.99, 24.79], [-0.79, 4.97, 24.83], [1.62, 8.79, 24.94], [-1.35, 6.17, 24.93], [-1.3, 1.86, 24.5], [-10.94, 2.79, 24.51], [-2.87, 3.75, 24.48], [-3.6, 10.48, 23.24], [-0.35, 11.49, 23.3], [-1.31, 1.88, 23.14], [-2.4, 8.35, 22.65], [-4.37, 2.3, 22.51], [-1.25, 8.97, 22.89], [-5.57, 1.81, 22.81], [-7.61, 12.46, 22.52], [-8.07, 2.08, 22.44], [1.29, 8.67, 22.51], [-0.11, 0.66, 21.29], [-2.47, 3.05, 21.18], [-7.61, 12.47, 21.16], [-0.4, 4.36, 21.02], [0.64, 10.55, 21.21], [0.36, 3.35, 20.53], [0.19, 11.45, 20.32], [0.13, 7.49, 20.35], [-5.38, 1.44, 20.25], [-1.49, 9.4, 20.31], [1.85, 9.2, 19.45], [-1.49, 5.74, 19.22], [0.35, 7.32, 18.98]], "largest_force_eV_per_A": 0.069}, "notes_on_the_results": {"warnings": ["The joined cell has rearranged, moving an atom of Al in Al by 2.6 Å, and another search could end elsewhere."]}, "run_times": ["structure search with the learned potential PET-MAD and D3 (222 atoms): 748 s on 16 vCPUs (AMD EPYC).", "r²SCAN+rVV10 relaxation of a slab in our DFT code, 7 runs (102 to 222 atoms): 89 to 1,310 s each on 16 vCPUs (AMD EPYC).", "r²SCAN+rVV10 single point of a slab in our DFT code, 3 runs (222 atoms): 218 to 539 s each on 60 vCPUs (AMD EPYC, Intel Xeon).", "r²SCAN+rVV10 single point of a slab in our DFT code, 4 runs (102 to 120 atoms): 40 to 197 s each on 16 vCPUs (AMD EPYC)."]}